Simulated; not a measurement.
{"formula": "AgCu3In4Te8", "space_group": "P1", "property": "infrared spectrum", "method": {"name": "r²SCAN+rVV10, from the harmonic vibrations at Γ and the Born charges, with the response to a field in r²SCAN", "program": "dft", "known_error": "In our tests of r²SCAN on 200 measured infrared and Raman lines of 41 crystals, half of the frequencies were within 1.6% and nine in ten within 7%, soft ones worst, but no intensity was compared with a measurement."}, "notes": ["By symmetry, the optical modes are 45A, seen in both Raman and infrared spectra.", "Only a few kinds of bond are examined in naming a mode's motion, so it may also stretch others.", "The lines are at their harmonic, transverse frequencies. Stability away from Γ wasn't calculated. Intensities are areas, averaged over directions and for a mole of the formula as it's written. A relative one has the largest as 100. Only the main shares of the kinetic energy are given.", "The remaining notes are on the crystal's structure and ground state.", "The ground state's two gaps alone don't show whether spin–orbit coupling has inverted the bands.", "r²SCAN+rVV10 puts Cu's and Ag's filled d levels too high, so such a compound's gap is typically 0.6 to 1.1 eV too narrow, and can close.", "With spin–orbit coupling a gap in r²SCAN+rVV10 is usually too narrow, unless the bands are inverted, so it needn't be nearer the real one than the gap without."], "caution": "Some of these results are doubtful; see the notes after them.", "values": {"infrared_active_lines": 45, "strongest_line_cm-1": 165, "its_intensity_km_per_mol": 234, "total_intensity_km_per_mol": 1609, "highest_polar_longitudinal_frequency_cm-1": 181, "lines": [{"frequency_cm-1": 36, "symmetry": "A", "relative_intensity": 0, "raman_active": true, "kinetic_energy": "Te 47%, Ag 25%, In 16%"}, {"frequency_cm-1": 38, "symmetry": "A", "relative_intensity": 0, "raman_active": true, "kinetic_energy": "Te 44%, Ag 31%, In 17%"}, {"frequency_cm-1": 40, "symmetry": "A", "relative_intensity": 0, "raman_active": true, "kinetic_energy": "Te 46%, Ag 25%, In 20%"}, {"frequency_cm-1": 42, "symmetry": "A", "relative_intensity": 0, "raman_active": true, "kinetic_energy": "Te 46%, In 28%, Ag 17%"}, {"frequency_cm-1": 47, "symmetry": "A", "relative_intensity": 0, "raman_active": true, "kinetic_energy": "Te 47%, In 38%"}, {"frequency_cm-1": 49, "symmetry": "A", "relative_intensity": 0, "raman_active": true, "kinetic_energy": "Te 50%, In 24%, Cu 24%"}, {"frequency_cm-1": 50, "symmetry": "A", "relative_intensity": 0, "raman_active": true, "kinetic_energy": "Te 46%, In 45%"}, {"frequency_cm-1": 52, "symmetry": "A", "relative_intensity": 0, "raman_active": true, "kinetic_energy": "Te 49%, In 30%, Cu 20%"}, {"frequency_cm-1": 56, "symmetry": "A", "relative_intensity": 3, "raman_active": true, "kinetic_energy": "Te 43%, In 33%, Cu 17%"}, {"frequency_cm-1": 59, "symmetry": "A", "relative_intensity": 0, "raman_active": true, "kinetic_energy": "Te 46%, In 36%"}, {"frequency_cm-1": 60, "symmetry": "A", "relative_intensity": 3, "raman_active": true, "kinetic_energy": "Te 46%, In 33%, Cu 18%"}, {"frequency_cm-1": 64, "symmetry": "A", "relative_intensity": 0, "raman_active": true, "kinetic_energy": "Te 45%, In 29%, Cu 23%"}, {"frequency_cm-1": 66, "symmetry": "A", "relative_intensity": 0, "raman_active": true, "kinetic_energy": "Te 45%, In 30%, Cu 24%"}, {"frequency_cm-1": 67, "symmetry": "A", "relative_intensity": 0, "raman_active": true, "kinetic_energy": "Te 45%, In 34%, Cu 20%"}, {"frequency_cm-1": 86, "symmetry": "A", "relative_intensity": 0, "raman_active": true, "kinetic_energy": "Te 56%, In 30%"}, {"frequency_cm-1": 92, "symmetry": "A", "relative_intensity": 0, "raman_active": true, "kinetic_energy": "Te 56%, Cu 27%"}, {"frequency_cm-1": 112, "symmetry": "A", "relative_intensity": 2, "raman_active": true, "kinetic_energy": "Te 50%, Ag 18%, Cu 18%"}, {"frequency_cm-1": 117, "symmetry": "A", "relative_intensity": 3, "raman_active": true, "kinetic_energy": "Te 42%, Ag 23%, Cu 19%"}, {"frequency_cm-1": 125, "symmetry": "A", "relative_intensity": 3, "raman_active": true, "kinetic_energy": "Te 45%, Cu 24%, Ag 21%"}, {"frequency_cm-1": 125, "symmetry": "A", "relative_intensity": 2, "raman_active": true, "kinetic_energy": "Te 44%, Cu 27%, Ag 19%"}, {"frequency_cm-1": 128, "symmetry": "A", "relative_intensity": 0, "raman_active": true, "kinetic_energy": "Te 91%"}, {"frequency_cm-1": 129, "symmetry": "A", "relative_intensity": 0, "raman_active": true, "kinetic_energy": "Te 86%"}, {"frequency_cm-1": 132, "symmetry": "A", "relative_intensity": 10, "raman_active": true, "kinetic_energy": "Te 54%, Ag 25%"}, {"frequency_cm-1": 139, "symmetry": "A", "relative_intensity": 0, "raman_active": true, "kinetic_energy": "Te 97%"}, {"frequency_cm-1": 141, "symmetry": "A", "relative_intensity": 4, "raman_active": true, "kinetic_energy": "Cu 45%, Te 38%", "motion": "stretches Cu–Te"}, {"frequency_cm-1": 144, "symmetry": "A", "relative_intensity": 4, "raman_active": true, "kinetic_energy": "Cu 52%, Te 27%, In 17%", "motion": "stretches Cu–Te"}, {"frequency_cm-1": 150, "symmetry": "A", "relative_intensity": 5, "raman_active": true, "kinetic_energy": "Cu 48%, Te 32%, In 15%", "motion": "stretches Cu–Te"}, {"frequency_cm-1": 155, "symmetry": "A", "relative_intensity": 40, "raman_active": true, "kinetic_energy": "Te 40%, Cu 31%, In 25%"}, {"frequency_cm-1": 157, "symmetry": "A", "relative_intensity": 36, "raman_active": true, "kinetic_energy": "Cu 46%, Te 41%", "motion": "stretches Cu–Te"}, {"frequency_cm-1": 159, "symmetry": "A", "relative_intensity": 70, "raman_active": true, "kinetic_energy": "Te 38%, Cu 37%, In 22%", "motion": "stretches Cu–Te"}, {"frequency_cm-1": 160, "symmetry": "A", "relative_intensity": 26, "raman_active": true, "kinetic_energy": "Te 50%, In 30%, Cu 20%"}, {"frequency_cm-1": 162, "symmetry": "A", "relative_intensity": 47, "raman_active": true, "kinetic_energy": "Te 45%, Cu 40%", "motion": "stretches Cu–Te"}, {"frequency_cm-1": 164, "symmetry": "A", "relative_intensity": 85, "raman_active": true, "kinetic_energy": "Te 46%, Cu 30%, In 24%", "motion": "stretches Cu–Te"}, {"frequency_cm-1": 165, "symmetry": "A", "relative_intensity": 100, "raman_active": true, "kinetic_energy": "Te 49%, In 37%"}, {"frequency_cm-1": 166, "symmetry": "A", "relative_intensity": 11, "raman_active": true, "kinetic_energy": "Te 45%, Cu 44%", "motion": "stretches Cu–Te"}, {"frequency_cm-1": 166, "symmetry": "A", "relative_intensity": 68, "raman_active": true, "kinetic_energy": "Te 51%, In 44%"}, {"frequency_cm-1": 168, "symmetry": "A", "relative_intensity": 47, "raman_active": true, "kinetic_energy": "Te 50%, In 41%"}, {"frequency_cm-1": 170, "symmetry": "A", "relative_intensity": 6, "raman_active": true, "kinetic_energy": "Te 55%, In 32%"}, {"frequency_cm-1": 171, "symmetry": "A", "relative_intensity": 20, "raman_active": true, "kinetic_energy": "Te 51%, In 32%, Cu 17%", "motion": "stretches Cu–Te"}, {"frequency_cm-1": 171, "symmetry": "A", "relative_intensity": 35, "raman_active": true, "kinetic_energy": "Te 49%, In 37%"}, {"frequency_cm-1": 173, "symmetry": "A", "relative_intensity": 18, "raman_active": true, "kinetic_energy": "Te 53%, In 34%"}, {"frequency_cm-1": 174, "symmetry": "A", "relative_intensity": 19, "raman_active": true, "kinetic_energy": "Te 54%, In 41%"}, {"frequency_cm-1": 176, "symmetry": "A", "relative_intensity": 10, "raman_active": true, "kinetic_energy": "Te 52%, In 38%"}, {"frequency_cm-1": 178, "symmetry": "A", "relative_intensity": 5, "raman_active": true, "kinetic_energy": "Te 54%, In 38%"}, {"frequency_cm-1": 180, "symmetry": "A", "relative_intensity": 3, "raman_active": true, "kinetic_energy": "In 52%, Te 45%"}]}, "structure": {"cell": {"a": 6.255, "b": 7.669, "c": 11.719, "alpha": 77.33, "beta": 74.52, "gamma": 65.94}, "sites": [["Ag", "1a", 0, 0, 0], ["Cu", "1a", -0.002, 0.5024, 0.4978], ["Cu", "1a", 0.7463, 0.1274, 0.3798], ["Cu", "1a", 0.7517, 0.6254, 0.8675], ["In", "1a", 0.2471, 0.3764, 0.1273], ["In", "1a", 0.2506, 0.8768, 0.6197], ["In", "1a", 0.5002, 0.2561, 0.7444], ["In", "1a", 0.4981, 0.7466, 0.2529], ["Te", "1a", 0.0875, 0.813, 0.4357], ["Te", "1a", 0.1013, 0.3305, 0.9322], ["Te", "1a", 0.3682, 0.2085, 0.5452], ["Te", "1a", 0.4005, 0.6872, 0.0475], ["Te", "1a", 0.6386, 0.064, 0.1994], ["Te", "1a", 0.6573, 0.5658, 0.6828], ["Te", "1a", 0.8674, 0.9218, 0.8163], ["Te", "1a", 0.8731, 0.4206, 0.3301]], "relaxed_in": "r²SCAN+rVV10", "starting_structure": "a calculated one from the Materials Project"}, "ground_state": {"method": "r²SCAN+rVV10", "program": "dft", "energy_above_hull_meV_per_atom": 2, "magnetic_order": "none"}, "notes_on_the_results": {"notes": ["The second strongest line, at 164 cm⁻¹, is 85% as strong as the strongest, so a small error could make them change places.", "The Born charges, as means over directions and each element's atoms, are 1.10 for Ag, 0.88 for Cu, 2.77 for In and −1.85 for Te. A line's dipole needn't follow from the mean Born charges, since their principal values run from −2.77 to −1.37 for Te.", "Spin–orbit coupling may invert the bands, and these values, which leave it out, could then be far off."]}, "run_times": {"this_property": ["r²SCAN+rVV10 finite-difference Γ-point phonons with their ground state (16 atoms, 90 k-points): 13 min on 16 vCPUs (AMD EPYC).", "r²SCAN DFPT permittivity and Born charges with their ground state (16 atoms, 90 k-points, further k-points of its own for the field's response): 5.3 min on 16 vCPUs (AMD EPYC).", "Together these used 4.9 vCPU-hours."]}}